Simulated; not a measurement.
{"formula": "Ta4CrMn", "space_group": "P4/mmm", "property": "optical response and colour of a metal", "method": {"name": "r²SCAN", "program": "dft", "known_error": "In our tests on 21 metals, its reflectance near 633 nm missed the measured one by 4 percentage points in the median, but by 19 to 28 in copper, TiN and AuAl₂, and in an earlier test by 38 in VN."}, "notes": ["The spectrum is that of independent particles, without local fields or spin–orbit coupling. The free electrons' damping isn't calculated, but taken as 0.1 eV. The transitions between bands are smeared by 0.1 eV, and their lifetimes, which would smooth peaks and dips, are left out.", "A reflectance is a flat surface's at normal incidence, and the colour is that of its mirror reflection in daylight. They and ε are means over polarisations. The film is free-standing and has that mean ε, and the sunlight is AM1.5G. The sphere is far smaller than the wavelength, and a value for a range is a mean over photon energy.", "These are the figures of the magnetic order that is given, and can change much with that order. The plasma energy and colour can be far off if the moments are false.", "The lowest plasmon is taken as the first energy at which ε₁ rises through zero with an ε₂ under 2, or under 5 if that zero is sharp. The strongest peak of energy loss can lie far higher. Over 8 eV ε₁ often grazes zero, so the plasmon can be many eV wide, and another zero could have counted. Its energy hasn't been tested against measurement.", "The remaining notes are on the crystal's structure and ground state.", "r²SCAN puts the magnetic metals Cr, Fe and Co too low in energy beside many of their compounds, so one that has been made can seem unstable, most of all where that element is among its competing phases."], "caution": "The crystal's structure or ground state is in some doubt; see the notes after the results.", "structure": {"cell": {"a": 3.105, "c": 9.74}, "sites": [["Ta", "2g", 0, 0, 0.3462], ["Ta", "2h", 0.5, 0.5, 0.1552], ["Cr", "1a", 0, 0, 0], ["Mn", "1d", 0.5, 0.5, 0.5]], "relaxed_in": "r²SCAN", "starting_structure": "a guess, made by putting other elements into a known structure and scaling its cell"}, "values": {"unscreened_plasma_energy_of_free_electrons_eV": 5.53, "least_unscreened_plasma_energy_over_polarisations_eV": 4.16, "polarisation_of_plasmon_and_onset": "across c", "lowest_plasmon_eV": 22.11, "interband_onset_eV": null, "reflectance_percent": {"450 nm": 59, "550 nm": 58, "633 nm": 58, "650 nm": 58}, "permittivity_at_633_nm": {"ε1": 7.6, "ε2": 32}, "interband_ε2": {"0.5 eV": 44, "0.75 eV": 28, "1 eV": 27, "1.25 eV": 27, "1.5 eV": 28, "2 eV": 31, "3 eV": 24, "5 eV": 12}, "colour_CIELAB": {"L*": 81, "a*": 0, "b*": -1, "C*": 1}, "sunlight_absorbed_by_an_opaque_piece_percent": 40, "daylight_through_a_10_nm_film_percent": 13, "width_of_hyperbolic_range_eV": 0.0, "absorption_of_a_small_sphere_in_water_um2_per_um3": {"400 to 700 nm": 8.9, "700 to 1350 nm": 4.4}, "mean_interband_ε2_from_800_to_2500_nm": 29}, "ground_state": {"method": "r²SCAN", "program": "dft", "energy_above_hull_meV_per_atom": 41, "magnetic_order": "ferromagnetic", "kind_of_order_is_decided_in_this_method": false}, "notes_on_the_results": {"notes": ["The free electrons' plasma energy is 5.53 eV (6.1 across c and 4.2 along c). The plasmon is given for light polarised across c, where the crystal conducts best. That polarisation's ε₁ first rises through zero at 1.13 eV, but with an ε₂ of 25 that is too damped to count as a plasmon. The lowest zero that is sharp, or has little loss, is the plasmon at 22.11 eV.", "Up to 8 eV, the mean ε₂ of the transitions between bands has a local peak of 31 at 1.9 eV. For light polarised across c, the ε₂ of the transitions between bands is already over 1 at 0.3 eV, the lowest energy that is looked at, so no onset is given. A clear window, in which it stays under 1 just above the plasmon, is looked for only where the plasmon lies under 5 eV.", "The absorption of a small sphere of it in water has no strong, clear peak between 0.5 and 5 eV, but rises to 45 μm² per μm³ by 5 eV. The sphere's plasmon needs ε₁ near −3.5 and a small ε₂.", "From 2.52 eV to 2.83 eV, ε₁ is negative for one polarisation and positive for another, and that is the widest of several such stretches. But to count as hyperbolic it has to be larger in size than ε₂ in both, and no such range is 0.05 eV wide. Within that stretch it comes nearest at 2.59 eV, where ε is −1.7 + 29i across c and 1.8 + 29i along c.", "The remaining notes are on the crystal's structure and ground state.", "The magnetic order is undecided, since the lowest states are too close to rank with confidence. DFT often gives a metal weak moments that the real one lacks, so this one's may not be real."]}, "run_times": {"this_property": ["r²SCAN single point with independent-particle optics (6 atoms, 968 k-points, 484-point k-mesh for the optics, 101 bands, k·p interpolation between the k-points, spin-polarised): 2.2 min on 4 vCPUs (AMD EPYC)."]}}